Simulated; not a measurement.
{"material": "amorphous Ta₇₄Al₁₆Zr₁₀ oxide", "nominal_atomic_percent": {"Al": 4.86, "O": 69.6, "Ta": 22.49, "Zr": 3.04}, "how_its_cells_were_made": "The learned potential PET-MAD-S 1.6 cooled 6 melts of about 102 atoms (starting temperature 4100 to 4500 K) at 91 to 99 K/ps, with its pressure corrected to DFT's, to 45% of their starting temperature, and then to 300 K in a few ps. VASP, in r²SCAN+rVV10 without spin, then relaxed each glass's atoms and volume at 0 K. Springs kept the hot anions from pairing. So fast a quench leaves more disorder than a real glass has, and the composition may really crystallise or unmix.", "cell": "Number 4 of 6. One cell's values scatter about the glass's.", "atoms_in_the_cell": {"Al": 5, "O": 71, "Ta": 23, "Zr": 3}, "structure": {"method": "A learned potential's quench, last relaxed in r²SCAN+rVV10 by our DFT code.", "cubic_cell_side_angstrom": 11.083, "positions_angstrom": {"Al": [[4.78, 1.49, 0.25], [0.94, 7.87, 2.84], [9.87, 5.94, 3.17], [2.75, 10.14, 3.63], [8.12, 3.43, 4.15]], "O": [[0.15, 8.33, 6.32], [1.72, 10.38, 8.17], [3.07, 1.77, 10.67], [1.23, 3.14, 6.74], [1.09, 9.64, 3.23], [6.71, 4.38, 3.88], [8.77, 1.7, 0.35], [6.51, 1.12, 0.81], [5.44, 6.27, 9.15], [9.13, 5.83, 1.53], [4.6, 3.56, 11.07], [3.19, 5.59, 5.36], [9.65, 4.26, 3.74], [10.94, 6.55, 10.49], [7.17, 7.72, 2.13], [3.63, 9.65, 2.21], [7.05, 0.03, 8.37], [2.34, 1.87, 8.47], [3.17, 5.4, 10.33], [5.67, 8.82, 0.13], [2.77, 4.27, 1.85], [10.15, 3.71, 7.74], [1.15, 2.31, 1.74], [0.68, 5.92, 2.84], [0.29, 1.32, 10.19], [1.45, 3.87, 4.35], [10.15, 0.76, 2.04], [9.45, 10.38, 4.1], [6.22, 5.38, 1.32], [3.54, 9.37, 4.99], [10.72, 1.86, 4.57], [6.14, 10.96, 6.12], [1.63, 6.36, 8.14], [4.15, 1.96, 6.41], [1.24, 3.75, 9.75], [5.62, 1.65, 9.62], [3.26, 8.1, 9.68], [3.77, 3.32, 4.12], [2.42, 7.33, 3.81], [4.38, 5.66, 2.95], [4.19, 10.96, 8.29], [4.03, 7.12, 0.91], [4.16, 10.74, 10.87], [8.61, 3.25, 5.85], [8.1, 4.78, 9.53], [8.5, 2.19, 9.01], [4.19, 1.61, 1.94], [7.21, 5.28, 7.22], [1.56, 8.0, 1.13], [4.04, 7.43, 7.06], [11.08, 8.67, 8.86], [10.77, 0.92, 7.71], [0.68, 10.71, 5.63], [7.58, 8.81, 5.33], [1.82, 9.93, 10.75], [10.19, 3.84, 0.15], [8.22, 6.5, 3.95], [6.93, 8.27, 8.01], [7.95, 10.35, 10.64], [7.97, 7.15, 10.49], [10.9, 5.69, 5.93], [3.62, 4.33, 8.0], [6.54, 2.64, 7.38], [5.56, 7.24, 4.5], [9.9, 8.9, 0.53], [9.22, 10.01, 7.23], [9.3, 6.68, 8.14], [2.22, 0.77, 3.73], [7.75, 10.01, 2.13], [10.28, 7.75, 3.26], [7.84, 1.89, 3.35]], "Ta": [[0.42, 2.45, 8.41], [7.41, 1.01, 9.99], [3.88, 7.55, 5.2], [4.36, 5.27, 0.99], [3.56, 8.96, 0.5], [2.77, 0.15, 9.51], [7.24, 6.5, 8.66], [5.42, 1.03, 7.42], [3.49, 6.59, 8.71], [0.32, 8.45, 10.76], [10.75, 2.1, 0.64], [11.01, 6.85, 7.4], [0.1, 10.08, 7.3], [8.12, 0.78, 1.94], [7.42, 8.73, 0.46], [2.82, 2.34, 2.82], [3.08, 3.51, 9.69], [2.39, 5.31, 3.51], [7.44, 9.72, 6.94], [6.44, 6.06, 3.16], [9.41, 5.54, 10.86], [8.09, 3.61, 7.71], [11.06, 0.15, 3.95]], "Zr": [[3.09, 3.59, 6.07], [8.48, 8.59, 3.61], [10.7, 3.68, 5.51]]}}, "density": {"method": "The volume that VASP's r²SCAN+rVV10 gave after the learned potential's quench.", "known_error": "It was 4% from the measured density (root mean square) in 45 oxide glasses and dense films.", "g_per_cm3": 6.96}, "thermal_conductivity": {"method": "Calculated by the harmonic theory of Allen and Feldman, in r²SCAN+rVV10 without spin, by our plane-wave PAW DFT code. That relaxed the cell's atoms again at its volume, to 0.003 eV/Å, and found its force constants by perturbation theory, at 500 eV and Γ. They were interpolated to 4×4×4 wavevectors, with the long-ranged forces of the Born charges. A mode's diffusivity sums its couplings to the others by the heat flux, and we gave that sum's delta function a Gaussian's standard deviation of 1.1 meV, which is four spacings of the lower half of the modes. The modes have Bose–Einstein statistics, and the structure is frozen at every temperature. Anharmonicity, the long free paths of sound waves, any electrons' heat and a film's interfaces are left out.", "known_error": "It usually reads low, and it failed its check on films. For about 55 bulk oxide glasses at room temperature, it gave a median 0.8 of the measured value, and 0.65 to 1.1 for eight in ten. About a quarter of those were measured as diffusivities, which we multiplied by our own heat capacities. For 19 oxide and nitride films the median was 0.8 too, but that range was 0.5 to 1.6, and it predicted the changes between one laboratory's films no better than assuming none. In–Zn and In–Ga–Zn oxides read 0.45 to 0.75, and no oxide of Hf or Zr could be checked. Other temperatures are nearly unchecked, and the cold values can be much lower still, as Si₃N₄'s was at 100 K.", "at_300_k_w_per_m_k": 0.73, "along_x_y_and_z_at_300_k_w_per_m_k": [0.705, 0.818, 0.667], "by_temperature_w_per_m_k": {"100 K": 0.369, "150 K": 0.504, "200 K": 0.603, "250 K": 0.676, "300 K": 0.73, "400 K": 0.802, "500 K": 0.844, "600 K": 0.87}}, "dielectric_response": {"method": "Perturbation theory in r²SCAN+rVV10 by our DFT code, on a shifted 2×2×2 mesh, with the ions' part from the harmonic modes at Γ. One soft mode can dominate that part in a cell.", "known_error": "These weren't themselves checked against measurements. In 356 oxide cells both constants were a median 2% above those of a method in VASP, whose static constant erred by about 25% against measured oxides. That one was 1.6 to 1.8 times too high for five of nine films with much La or Zr, and only 0.4 to 0.6 of the four highest measured constants, those of Nb₂O₅, SrTa₂O₆, LaLuO₃ and a bismuth borate.", "electronic_dielectric_constant": 4.11, "static_dielectric_constant": 15.9, "mean_born_charges_e": {"Al": 3.39, "O": -2.38, "Ta": 5.9, "Zr": 5.44}}, "run_times": ["r²SCAN+rVV10 relaxation, perturbation theory with a field and Allen–Feldman sums in our DFT code (102 atoms): 418 s on 16 vCPUs (AMD EPYC)."]}